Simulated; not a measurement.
{"case": "Na as an interstitial at the interface of SiO₂ on Si(001), rough model", "method": "The results below are calculated by density functional theory, and not measured. Each follows the name of its functional. The learned potential PET-MAD relaxed 228 starting structures. From its lowest, the roomiest holes and displacements of the best, r²SCAN in our DFT code (PAW, 500 eV, Gaussian smearing of 0.1 eV) relaxed 36 to 0.02 eV/Å on a shifted 3×3 k-mesh, and gave the listed sites' values on 6×6. The slab has a dipole correction. Its two ends are held, at the distance that PET-MAD's relaxation or else the clean cell gave, unless r²SCAN's stress across it was over 0.3 GPa and so reset that. HSE06, also in our DFT code, ran on the whole cell at r²SCAN's structures. Its value is its difference from r²SCAN on 3×3, added to r²SCAN's. Taking that on 2×2 instead moves the energies and shifts that are given by up to 0.04 eV. For the lower density, only each region's lowest site, and any undistorted rival of a distorted one, were relaxed again by r²SCAN in a wider cell, with spin where they had it and values on 2×2. The meshes leave a change of under about 0.03 eV between the densities unresolved. A site has spin only where a moment is given. Nothing has spin–orbit coupling.", "check_against_measurements": "This method failed its check against measurements: at Si/SiO₂, r²SCAN missed six segregation energies from silicon's interior by 0.46 eV (root mean square), binding all five donors and acceptors 0.4 to 0.5 eV too weakly, and HSE06 did no better. Four energies that involve the oxide's interior put the dopant 2.5 to 4.6 eV too high there, and five potential steps missed measured changes in the band offset, mostly at unknown densities of dopant, by 1.06 eV, against 0.64 eV for guessing no change. No measurement tested the offsets themselves, which site is lowest, or any interface but SiO₂ on Si and on SiC.", "numerical_checks": "In 13 cases at insulators, r²SCAN single points in VASP came within 0.06 eV of our DFT code's for one segregation energy each and any shift, and a finer k-mesh moved those by up to 0.03 eV. A longer search found one lower site for that energy, of N by 0.18 eV, and a form of Se in Si that only a dense sheet can take.", "limits": "This is one ordered interface at 0 K, with one dopant atom in each cell. It has no steps, dislocations, vacancies, clusters or second phases, which can dominate a real sample, and nothing tests whether so much of the dopant would dissolve.", "interface": "Calculated figures here are r²SCAN's, unless another method is named. The slab has 30 Å of Si(001), at r²SCAN's lattice constant (a = 5.444 Å), under 14 Å of SiO₂. The oxide is one small network of SiO₄ tetrahedra, of about 2.2 g/cm³ on average, which stands in for the glass but repeats with the cell. The middle of its widest cage is about 3.2 Å from the nearest atom. No bond dangles, and hydrogen closes both outer faces. The cell has five Si atoms that bond both to O and to the semiconductor, with which they are counted. They lie over 3.6 Å of height, and of them one has one O neighbour, one has two O neighbours and three have three O neighbours. Three O atoms each bridge two of them. It is from 256 networks that were annealed by switching bonds under a model of springs. Of the denser ones with this bonding, the learned potential PET-MAD picked and annealed four of low energy, and r²SCAN's energies chose among those. It is metastable, as PET-MAD puts a network with another bonding at least 1 eV a cell lower. A real interface has many local structures, and this is only one. It was relaxed in r²SCAN with its top free, and its outer atoms at both ends are held from then on. Two dozen coolings of 3 ps with PET-MAD, which began at 700 to 1900 K, all returned to it.", "definitions": "The segregation energy is that of the cell with Na on the lowest site found at the interface, less that with it on the lowest found in one side's interior, both as an interstitial. It is negative where the dopant prefers the interface, which reaches from about 3.1 Å under the boundary to 3.4 Å over it. The boundary is the height at which Si, below, meets SiO₂. The energies in sites count from that lowest site at the interface. Every cell is neutral and has one dopant, so in an interior too the dopants form a sheet. Its carriers can pass to the other side, 1 to 2 nm away, so that reference isn't a bulk crystal's at a set Fermi level. The shift, or potential step, is the rise that the dopant gives to the bands of SiO₂ against those of Si, from the electrostatic potential at each side's deep atoms. Na was also tried in place of O or Si, with DFT only where the potential put that near the lowest. Sites that replace different atoms are compared at the chemical potentials that the crystals Si and SiO₂ set, which is the oxygen-poor limit, with silica or germania in the quartz form.", "warnings": ["Some of these results are doubtful; see the notes after them."], "dopant_density_in_1e14_per_cm2": 1.69, "segregation_energy_eV": {"from the interior of Si": {"r2SCAN": -2.42, "HSE06": -2.35}, "from the interior of SiO₂": {"r2SCAN": null, "HSE06": null}}, "potential_step_eV": {"r2SCAN": -1.41, "HSE06": -1.4}, "lowest_site_at_the_interface": {"relaxed_in": "r2SCAN", "place": "the interface", "sort": "as an interstitial", "height_over_the_boundary_A": -0.6, "neighbours": "4 O at 2.20 to 2.47 Å and 4 Si at 2.86 to 3.09 Å"}, "partition_energy_eV": {"inside SiO₂ less inside Si": {"r2SCAN": null, "HSE06": null}}, "at_a_lower_density_in_r2SCAN": {"dopant_density_in_1e14_per_cm2": 0.42, "segregation_energy_eV": {"from the interior of Si": -2.51, "from the interior of SiO₂": null}, "potential_step_eV": -0.65, "neighbours_at_the_interface": "4 O at 2.21 to 2.46 Å and 4 Si at 2.84 to 3.15 Å"}, "sites": [{"relaxed_in": "r2SCAN", "place": "the interior of Si", "sort": "as an interstitial", "height_over_the_boundary_A": -14.7, "neighbours": "10 Si at 2.50 to 2.80 Å", "counts_as_the_interface": false, "energy_eV": {"r2SCAN": 2.42}}, {"relaxed_in": "r2SCAN", "place": "the interior of Si", "sort": "as an interstitial", "height_over_the_boundary_A": -13.3, "neighbours": "10 Si at 2.51 to 2.81 Å", "counts_as_the_interface": false, "energy_eV": {"r2SCAN": 2.42, "HSE06": 2.35}}, {"relaxed_in": "r2SCAN", "place": "the interface", "sort": "as an interstitial", "height_over_the_boundary_A": -0.6, "neighbours": "4 O at 2.20 to 2.47 Å and 4 Si at 2.86 to 3.09 Å", "counts_as_the_interface": true, "energy_eV": {"r2SCAN": 0.0, "HSE06": 0.0}, "potential_step_eV": {"r2SCAN": -1.41, "HSE06": -1.4}}, {"relaxed_in": "r2SCAN", "place": "the interface", "sort": "as an interstitial", "height_over_the_boundary_A": 1.5, "neighbours": "6 O at 2.28 to 2.49 Å", "counts_as_the_interface": true, "energy_eV": {"r2SCAN": 0.22}, "potential_step_eV": {"r2SCAN": -2.54}}, {"relaxed_in": "r2SCAN", "place": "the interface", "sort": "as an interstitial", "height_over_the_boundary_A": 1.6, "neighbours": "5 O at 2.26 to 2.59 Å", "largest_move_of_another_atom_A": 0.8, "counts_as_the_interface": true, "energy_eV": {"r2SCAN": 0.36}, "potential_step_eV": {"r2SCAN": -2.48}}, {"relaxed_in": "r2SCAN", "place": "the interface", "sort": "as an interstitial", "height_over_the_boundary_A": 2.5, "neighbours": "5 O at 2.30 to 2.53 Å", "counts_as_the_interface": true, "energy_eV": {"r2SCAN": 0.21}, "potential_step_eV": {"r2SCAN": -2.8}}, {"relaxed_in": "r2SCAN", "place": "the interior of SiO₂", "sort": "as an interstitial", "height_over_the_boundary_A": 5.6, "neighbours": "4 O at 2.48 to 2.90 Å", "counts_as_the_interface": false, "energy_eV": {"r2SCAN": 1.01}, "raises_the_upper_ends_levels_against_the_lowers_by_eV": {"r2SCAN": -2.46}}, {"relaxed_in": "r2SCAN", "place": "the interior of SiO₂", "sort": "as an interstitial", "height_over_the_boundary_A": 6.2, "neighbours": "3 O at 2.43 to 2.67 Å", "moment_muB": {"r2SCAN": 0.4}, "counts_as_the_interface": false, "energy_eV": {"r2SCAN": 0.97}, "raises_the_upper_ends_levels_against_the_lowers_by_eV": {"r2SCAN": -2.41}}], "change_in_an_electrons_potential_energy": {"about": "In r²SCAN, with the dopant on that lowest site: the median over the other atoms in slices of 4 Å, against the deep atoms of Si.", "height_over_the_boundary_A": [-29, -26, -21, -17, -14, -11, -6, -2, 2, 6, 10, 13], "eV": [0.01, 0.01, 0.0, -0.02, -0.05, -0.11, -0.24, -0.61, -1.36, -1.41, -1.41, -1.4]}, "why_null": ["For r²SCAN's segregation energy from SiO₂, HSE06's segregation energy from SiO₂, r²SCAN's partition energy, HSE06's partition energy and the lower density's energy from SiO₂: inside SiO₂ the dopant trades charge with Si, so that its energy there is largely that of charging the slab, and depends on its depth."], "structures": {"about": "Cartesian positions in Å, both relaxed in r²SCAN. The doped one has the lowest site at the interface, and began from PET-MAD's relaxed structure. Atoms count from 1.", "cell": [[7.6995, 0.0, 0.0], [0.0, 7.6995, 0.0], [0.0, 0.0, 58.3176]], "boundary_z": 37.05, "held_atoms": [81, 82, 83, 84, 85, 86, 87, 88, 89, 90, 91, 92, 93, 94, 95, 96, 109, 110, 112, 116, 117, 118, 119, 129, 134, 142, 144, 146, 157], "clean": ["Si 6.149 6.860 42.701", "Si 4.092 1.132 38.135", "Si 6.162 5.163 36.612", "Si 3.334 7.325 49.891", "Si 5.597 1.991 34.563", "Si 5.263 5.739 34.473", "Si 1.833 2.012 34.747", "Si 2.822 5.720 34.547", "Si 5.727 3.859 33.147", "Si 5.732 0.011 33.292", "Si 1.974 0.002 33.460", "Si 2.034 3.858 33.271", "Si 3.842 3.799 31.778", "Si 3.814 0.033 31.926", "Si 0.045 7.668 32.045", "Si 0.057 3.883 31.957", "Si 3.849 1.878 30.475", "Si 3.818 5.799 30.550", "Si 0.047 1.904 30.647", "Si 0.009 5.797 30.594", "Si 5.833 1.898 29.226", "Si 5.777 5.790 29.229", "Si 1.901 1.903 29.181", "Si 1.905 5.791 29.191", "Si 5.793 3.845 27.881", "Si 5.802 7.693 27.841", "Si 1.910 7.694 27.813", "Si 1.913 3.849 27.850", "Si 3.860 3.843 26.513", "Si 3.862 7.701 26.491", "Si 7.698 7.688 26.452", "Si 7.695 3.851 26.484", "Si 3.856 1.927 25.133", "Si 3.861 5.767 25.140", "Si 7.697 1.928 25.117", "Si 0.000 5.762 25.106", "Si 5.773 1.926 23.759", "Si 5.772 5.767 23.757", "Si 1.931 1.926 23.768", "Si 1.938 5.767 23.767", "Si 5.773 3.846 22.394", "Si 5.774 7.697 22.403", "Si 1.931 7.697 22.409", "Si 1.933 3.846 22.400", "Si 3.851 3.846 21.033", "Si 3.851 7.698 21.040", "Si 0.004 7.697 21.047", "Si 0.004 3.848 21.042", "Si 3.851 1.921 19.675", "Si 3.851 5.774 19.677", "Si 0.004 1.921 19.682", "Si 0.003 5.774 19.682", "Si 5.779 1.922 18.319", "Si 5.778 5.774 18.319", "Si 1.925 1.922 18.317", "Si 1.926 5.774 18.317", "Si 5.777 3.848 16.959", "Si 5.777 7.698 16.956", "Si 1.925 7.698 16.955", "Si 1.926 3.848 16.957", "Si 3.852 3.848 15.597", "Si 3.852 7.698 15.596", "Si 0.001 7.698 15.594", "Si 0.001 3.849 15.596", "Si 3.851 1.924 14.235", "Si 3.851 5.773 14.235", "Si 0.001 1.924 14.234", "Si 0.001 5.773 14.234", "Si 5.775 1.924 12.873", "Si 5.775 5.774 12.873", "Si 1.926 1.924 12.874", "Si 1.926 5.774 12.874", "Si 5.775 3.849 11.513", "Si 5.775 7.699 11.513", "Si 1.926 7.699 11.514", "Si 1.926 3.849 11.513", "Si 3.850 3.850 10.153", "Si 3.850 7.699 10.154", "Si 0.001 7.699 10.154", "Si 0.001 3.850 10.154", "Si 3.850 1.925 8.796", "Si 3.850 5.775 8.796", "Si 0.000 1.925 8.796", "Si 0.000 5.775 8.796", "Si 5.775 1.925 7.435", "Si 5.775 5.775 7.435", "Si 1.925 1.925 7.435", "Si 1.925 5.775 7.435", "H 5.775 0.771 6.500", "H 5.775 3.079 6.500", "H 5.775 6.929 6.500", "H 5.775 4.621 6.500", "H 1.925 3.079 6.500", "H 1.925 0.771 6.500", "H 1.925 4.621 6.500", "H 1.925 6.929 6.500", "Si 3.766 2.216 36.058", "Si 3.340 4.302 37.061", "Si 6.926 4.213 41.333", "Si 2.335 1.243 44.750", "Si 1.816 4.407 39.755", "Si 4.218 2.984 40.707", "Si 0.053 5.374 47.595", "Si 1.812 7.519 39.680", "Si 6.989 0.030 38.036", "Si 2.625 6.839 46.898", "Si 3.586 0.515 42.098", "Si 5.014 2.665 45.498", "Si 6.096 1.092 50.605", "Si 7.392 6.054 50.669", "Si 7.270 1.867 43.464", "Si 4.729 4.573 50.382", "Si 6.166 2.924 48.227", "Si 7.448 2.336 35.909", "Si 5.402 5.816 45.627", "H 2.227 0.059 50.742", "H 6.005 2.037 51.720", "H 0.841 5.575 51.435", "H 4.128 3.578 51.271", "O 7.110 0.464 42.672", "O 7.122 6.288 37.299", "O 4.747 7.099 41.891", "O 7.127 3.837 36.520", "O 4.017 6.370 46.234", "O 2.539 5.413 36.153", "O 2.925 7.490 48.341", "O 0.271 4.074 40.093", "O 3.469 2.308 45.194", "O 4.629 0.529 50.229", "O 2.953 0.335 43.561", "O 5.772 6.526 44.234", "O 4.810 4.898 37.526", "O 4.326 2.253 39.278", "O 7.079 7.593 51.063", "O 5.421 4.039 40.789", "O 7.002 5.681 42.003", "O 5.220 4.247 45.345", "O 2.773 3.683 40.831", "O 2.720 0.317 38.433", "O 5.402 0.180 38.307", "O 1.549 5.625 47.022", "O 6.104 5.133 51.039", "O 5.092 3.919 48.937", "O 7.682 6.012 49.077", "O 2.368 0.521 41.026", "O 3.662 5.763 50.172", "O 6.621 6.068 46.665", "O 4.331 1.952 41.946", "O 5.408 2.199 47.000", "O 0.238 0.073 39.360", "O 1.955 0.280 45.980", "O 6.022 1.935 44.482", "O 7.434 3.784 47.684", "O 2.292 3.975 38.267", "O 0.981 1.962 44.255", "O 2.066 5.969 39.906", "O 6.701 1.834 49.291", "O 7.509 1.254 37.124", "O 7.266 3.097 42.432"], "doped": ["Si 6.119 6.875 42.697", "Si 3.989 1.165 38.124", "Si 6.161 5.161 36.628", "Si 3.334 7.325 49.891", "Si 5.594 1.979 34.573", "Si 5.326 5.722 34.474", "Si 1.781 2.025 34.696", "Si 2.928 5.678 34.433", "Si 5.763 3.837 33.155", "Si 5.784 0.006 33.308", "Si 2.017 -0.033 33.452", "Si 2.054 3.855 33.243", "Si 3.881 3.777 31.776", "Si 3.865 0.006 31.936", "Si 0.085 7.655 32.040", "Si 0.079 3.857 31.939", "Si 3.903 1.853 30.480", "Si 3.855 5.780 30.554", "Si 0.088 1.881 30.632", "Si 0.038 5.781 30.589", "Si 5.875 1.877 29.213", "Si 5.810 5.771 29.221", "Si 1.953 1.882 29.183", "Si 1.941 5.771 29.193", "Si 5.831 3.826 27.872", "Si 5.838 7.673 27.832", "Si 1.950 7.674 27.813", "Si 1.954 3.830 27.850", "Si 3.897 3.826 26.506", "Si 3.897 7.682 26.484", "Si 7.737 7.670 26.449", "Si 7.736 3.832 26.481", "Si 3.889 1.910 25.126", "Si 3.895 5.749 25.131", "Si 7.733 1.910 25.112", "Si 0.037 5.745 25.102", "Si 5.807 1.910 23.753", "Si 5.807 5.751 23.751", "Si 1.964 1.910 23.759", "Si 1.971 5.751 23.758", "Si 5.804 3.831 22.387", "Si 5.805 7.682 22.395", "Si 1.961 7.682 22.400", "Si 1.962 3.831 22.391", "Si 3.880 3.833 21.025", "Si 3.880 7.684 21.031", "Si 0.033 7.684 21.037", "Si 0.033 3.835 21.032", "Si 3.876 1.908 19.666", "Si 3.876 5.761 19.667", "Si 0.028 1.909 19.672", "Si 0.028 5.761 19.671", "Si 5.802 1.912 18.307", "Si 5.801 5.763 18.307", "Si 1.949 1.912 18.306", "Si 1.949 5.763 18.306", "Si 5.796 3.839 16.946", "Si 5.796 7.688 16.944", "Si 1.945 7.688 16.943", "Si 1.945 3.839 16.945", "Si 3.869 3.841 15.584", "Si 3.869 7.691 15.582", "Si 0.019 7.691 15.581", "Si 0.019 3.841 15.582", "Si 3.864 1.917 14.221", "Si 3.864 5.767 14.221", "Si 0.014 1.917 14.220", "Si 0.014 5.767 14.220", "Si 5.787 1.920 12.858", "Si 5.787 5.769 12.858", "Si 1.938 1.920 12.858", "Si 1.938 5.769 12.858", "Si 5.783 3.846 11.497", "Si 5.782 7.695 11.497", "Si 1.933 7.695 11.497", "Si 1.933 3.846 11.497", "Si 3.856 3.849 10.136", "Si 3.856 7.699 10.136", "Si 0.006 7.699 10.136", "Si 0.006 3.849 10.136", "Si 3.850 1.925 8.777", "Si 3.850 5.775 8.777", "Si 0.000 1.925 8.777", "Si 0.000 5.775 8.777", "Si 5.775 1.925 7.416", "Si 5.775 5.775 7.416", "Si 1.925 1.925 7.416", "Si 1.925 5.775 7.416", "H 5.775 0.771 6.482", "H 5.775 3.079 6.482", "H 5.775 6.929 6.482", "H 5.775 4.621 6.482", "H 1.925 3.079 6.482", "H 1.925 0.771 6.482", "H 1.925 4.621 6.482", "H 1.925 6.929 6.482", "Si 3.718 2.226 36.031", "Si 3.341 4.310 37.042", "Si 6.900 4.217 41.327", "Si 2.304 1.262 44.768", "Si 1.787 4.460 39.771", "Si 4.171 3.015 40.715", "Si 0.043 5.378 47.593", "Si 1.715 7.578 39.748", "Si 6.874 0.067 38.110", "Si 2.612 6.846 46.899", "Si 3.559 0.560 42.118", "Si 4.988 2.671 45.508", "Si 6.096 1.092 50.605", "Si 7.392 6.054 50.669", "Si 7.238 1.878 43.472", "Si 4.729 4.573 50.382", "Si 6.162 2.923 48.227", "Si 7.423 2.358 35.924", "Si 5.388 5.822 45.627", "H 2.227 0.059 50.742", "H 6.005 2.037 51.720", "H 0.841 5.575 51.435", "H 4.128 3.578 51.271", "O 7.088 0.475 42.676", "O 7.102 6.316 37.387", "O 4.714 7.140 41.897", "O 7.132 3.831 36.633", "O 4.002 6.383 46.228", "O 2.578 5.425 36.097", "O 2.920 7.490 48.344", "O 0.255 4.059 40.102", "O 3.438 2.327 45.216", "O 4.629 0.529 50.229", "O 2.927 0.360 43.578", "O 5.753 6.525 44.229", "O 4.801 4.908 37.543", "O 4.196 2.253 39.302", "O 7.079 7.593 51.063", "O 5.409 4.030 40.754", "O 6.955 5.694 41.982", "O 5.204 4.252 45.356", "O 2.756 3.767 40.858", "O 2.599 0.322 38.440", "O 5.295 0.201 38.353", "O 1.538 5.629 47.017", "O 6.104 5.133 51.039", "O 5.089 3.919 48.938", "O 7.682 6.012 49.077", "O 2.330 0.596 41.051", "O 3.662 5.763 50.172", "O 6.608 6.074 46.666", "O 4.294 1.999 41.969", "O 5.396 2.199 47.005", "O 0.139 0.148 39.432", "O 1.931 0.293 45.994", "O 5.985 1.933 44.485", "O 7.426 3.786 47.679", "O 2.282 4.096 38.280", "O 0.946 1.974 44.270", "O 1.941 6.030 39.988", "O 6.701 1.834 49.291", "O 7.489 1.207 37.136", "O 7.226 3.116 42.449", "Na 1.473 7.293 36.474"]}, "notes_on_the_results": {"warnings": ["The doped cell has a partly filled band. So its step includes the band bending in Si by any carriers that balance the dopant's charge, and isn't a change in the band offset."]}, "run_times": ["r²SCAN relaxation in our DFT code, 41 runs (159 to 160 atoms): 99 to 1,115 s each on 16 vCPUs (AMD EPYC).", "search of the dopant's sites with the learned potential PET-MAD (159 atoms): 913 s on 16 vCPUs (AMD EPYC).", "r²SCAN single point in our DFT code, 17 runs (2 to 160 atoms): 4 to 303 s each on 16 vCPUs (AMD EPYC).", "r²SCAN single point in our DFT code, 6 runs (160 to 637 atoms): 110 to 769 s each on 32 vCPUs (AMD EPYC).", "HSE06 single point in our DFT code, 6 runs (159 to 160 atoms): 96 to 340 s each on 16 vCPUs (AMD EPYC).", "r²SCAN relaxation in our DFT code, 3 runs (636 to 637 atoms): 305 to 1,406 s each on 60 vCPUs (Intel Xeon).", "r²SCAN band edges of a bulk crystal in our DFT code, 2 runs (2 atoms): 4 to 5 s each on 16 vCPUs (AMD EPYC).", "HSE06 band edges of a bulk crystal in our DFT code (2 atoms): 6 s on 16 vCPUs (AMD EPYC)."]}